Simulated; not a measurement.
{"subject": "Diffusion of one Ti adatom on Co(0001) under 1.5% of biaxial tension", "series": ["Adatoms on Co(0001) under 1.5% of biaxial tension, in which the adatom changes", "Ti adatoms on Co(0001), under strain, in which the biaxial strain changes"], "substrate": "The cell has Co₆₄ and one adatom, in 10.21 × 10.21 Å at 60°, and is 22.0 Å high. It was cut from the hcp crystal (a = 2.516 Å in RPBE, and r²SCAN+rVV10's c/a of 1.626), with close-packed rows along x, and its lowest 32 atoms are held. In RPBE the slab's moments of over 0.3 μB are all parallel. The clean slab was relaxed in each semilocal method, also from one random shake, which found nothing lower by over 0.02 eV. No other reconstruction was tried, whatever the real face does.", "method": {"RPBE": "Plane-wave PAW in the DFT code, with a cutoff of 420 eV (the middle of a smooth one), 3 × 3 k-points centred on Γ, Gaussian smearing of 0.15 eV extrapolated to zero, and a dipole correction. Spin is collinear, with a free moment. Each site and saddle is converged to 0.03 eV/Å on DFT's own forces, and each saddle's DFT curvature along its path is negative or nearly zero, unless a doubt says otherwise. Forces had an SCF tolerance of 1e-6 eV an atom, which is looser than the default. Each energy had the default, and the program's search for lower electronic states. In a magnetic slab that search keeps the order of the slab's moments.", "r²SCAN+rVV10": "Converged in the same way at its own lattice constant (-2.1%), with a cutoff of 510 eV. Its points began at RPBE's, and it had no search of its own for other sites or paths.", "search": "The learned potential PET-OMat-S v1.0.0, corrected to this case's 14 RPBE points, proposed the structures. From 6 unlike places it found 2 sites and traced 2 paths between sites, and 4 exchanges with one surface atom, of which DFT followed the lowest if it came within about 0.6 eV of the hops. Every energy here is DFT's, but which sites a saddle joins, and the stability of each point in other directions, rest on that corrected potential. An exchange that DFT didn't follow can still end far below the adatom's lowest site.", "left_out": "The energies have no zero-point or thermal part, and no spin–orbit coupling. The cell is neutral, and the surface has no defects but those named."}, "known_errors": ["No measurement on a strained, capped, alloyed or partly covered metal was compared. Against 87 measured barriers on flat faces, mostly of metals, r²SCAN+rVV10's median error is 26% (0.08 eV), more often too high than too low, which misses our mark of 20%. Between cases that share an adatom or a substrate and differ by over 0.1 eV, it has the right order in 169 of 186 pairs, with a mean error of 47% of the mean difference. The measurements have errors too, and those of different laboratories sometimes differ severalfold. On the 67 that all three have, the median errors are 25% in r²SCAN+rVV10, 26% in PBEsol and 19% in RPBE.", "Against 26 measured adsorption energies of metal atoms, nearly all on metals, r²SCAN+rVV10's median error is 26% (0.53 eV; always guessing the measured median gives 15%), and it binds too strongly in 21. That misses our mark of 10%.", "A harder search from other starts, begun on another potential, was made for 24 random cases of this sort. It changed none of 31 barriers by over 0.03 eV, and 2 more had a value in only one of the searches. Rearranged structures are only met by chance, and it met one over 0.1 eV below the usual search's lowest in 1 of those cases. In one its lowest site was 1.6 eV (20%) higher.", "In 15 random cases on flat metals, two more layers with a finer k-mesh and more vacuum changed barriers by a mean of 0.01 eV (2% of their mean size) and at most 0.03 eV, and adsorption energies by a mean of 0.04 eV (1% or less of their mean size) and at most 0.14 eV. In 1 case the larger cell gave no barrier. In one more the two cells' lowest sites were unlike structures, 2.8 eV apart.", "In 11 random cases on flat metals, a wider cell changed barriers by a mean of 0.01 eV (3% of their mean size) and at most 0.07 eV, and adsorption energies by a mean of 0.04 eV (1% of their mean size) and at most 0.11 eV. In one more the two cells' lowest sites were unlike structures, 1.1 eV apart."], "meanings": "An adsorption energy is from the clean slab and the free atom, and is negative where the atom binds. A barrier for hopping is the highest saddle on the lowest route that was found from the adatom's lowest site to a copy of it, less that site's energy. A structure counts as rearranged, and not as a site, if an atom of the slab has left its place, or if the adatom lies over 2 Å below where it would touch the slab from above (by covalent radii).", "energies_eV": {"barrier for hopping, in the easiest direction": {"RPBE": 0.192, "r²SCAN+rVV10": 0.131}, "adsorption energy": {"RPBE": -4.799, "r²SCAN+rVV10": -4.953}}, "rates_per_second": {"about": "At 25, 100, 250 and 400 °C, for crossing one copy of that saddle from the site that its barrier counts from, by transition-state theory with no tunnelling or recrossing. Every method takes RPBE's prefactors, which treat the adatom alone, on a held slab, as a quantum harmonic oscillator. The prefactors haven't been checked against measurements, and an error of 0.1 eV in a barrier changes a rate 49-fold at 25 °C and 5.6-fold at 400 °C.", "hopping, in the easiest direction": {"prefactor": "3.1e12, 3.1e12, 3.0e12, 3.0e12 (from vibrations of 2.6, 2.6 and 7.3 THz at the site, and 2.3 and 7.1 THz across the saddle)", "note": "The barrier is under 3 kT from 250 °C in r²SCAN+rVV10. The motion is then no longer by separate hops, and the rate is only a scale.", "RPBE": "1.7e9, 7.8e9, 4.3e10, 1.1e11", "r²SCAN+rVV10": "1.9e10, 5.2e10, 1.7e11, 3.2e11"}}, "routes_in_RPBE": {"barrier for hopping, in the easiest direction": "Routes of this height span the whole plane. On the corrected potential one of them has 2 moves, of 1.5 and 1.5 Å, and advances by (2.5, 0.0) Å."}, "sites_and_saddles_in_RPBE": {"lowest site": {"place": "an hcp hollow (above an atom of the second layer)", "nearest_neighbours_A": "2 Co at 2.27, 1 Co at 2.28", "height_over_the_clean_slab's_outermost_atom_A": 1.69, "most_displaced_atom_of_the_slab": "Co, by 0.06 Å", "adatom's_Bader_charge_e": 0.93, "adatom's_Hirshfeld_moment_muB_along_the_top_layer's": -1.17, "change_in_the_work_function_eV": -0.93, "atoms_around_the_adatom_A": "Ti 0.00 0.00 0.00; Co 0.00 1.53 -1.68; Co 1.32 -0.77 -1.68; Co -1.32 -0.77 -1.68; Co 2.53 1.46 -1.66; Co -2.53 1.46 -1.66; Co 0.00 -2.92 -1.66; Co 0.00 0.00 -3.63"}, "saddle of the hop": {"energy_over_the_lowest_site_eV": 0.192, "place": "0.2 Å from an fcc hollow (above no atom of the second layer)", "nearest_neighbours_A": "2 Co at 2.25, 1 Co at 2.42", "height_over_the_clean_slab's_outermost_atom_A": 1.75, "most_displaced_atom_of_the_slab": "Co, by 0.05 Å", "adatom's_Bader_charge_e": 0.92, "adatom's_Hirshfeld_moment_muB_along_the_top_layer's": -1.27, "change_in_the_work_function_eV": -0.97, "adatom's_rough_share_of_the_motion_along_the_path": 0.92, "atoms_around_the_adatom_A": "Ti 0.00 0.00 0.00; Co 1.32 0.52 -1.75; Co -1.33 0.51 -1.75; Co -0.01 -1.71 -1.71; Co -0.01 2.69 -1.71; Co 2.53 -1.70 -1.73; Co -2.54 -1.70 -1.73; Co -0.01 1.25 -3.70; Co 1.27 -0.97 -3.71; Co -1.28 -0.97 -3.71; Co 2.54 2.71 -1.75; Co -2.55 2.71 -1.75"}}, "clean_surface": {"work_function_eV": {"RPBE": 4.68, "r²SCAN+rVV10": 5.02}, "top_layer's_d_band_centre_from_the_Fermi_level_eV": {"RPBE": {"Co": -1.34}}, "largest_Hirshfeld_moment_of_an_atom_muB": {"RPBE": 1.81, "r²SCAN+rVV10": 1.88}}, "free_atom": {"moment_muB": {"RPBE": 3.7, "r²SCAN+rVV10": 4.0}, "note": "Each is that method's lowest state, while the real atom has 2 unpaired electrons (by ASE's table)."}, "run_times": ["r²SCAN+rVV10 relaxation of a bulk metal in the DFT code (2 atoms): 14 s on 8 vCPUs (AMD EPYC).", "r²SCAN+rVV10 relaxation of a clean slab (64 atoms): 368 s on 16 vCPUs (AMD EPYC).", "RPBE relaxation of a bulk metal in the DFT code (2 atoms): 13 s on 8 vCPUs (AMD EPYC).", "RPBE relaxation of a clean slab, 2 runs (64 atoms): 44 to 625 s each on 16 vCPUs (AMD EPYC, Intel Xeon).", "search for sites and paths on the learned potential PET-OMat-S v1.0.0 (65 atoms): 76 s on 8 vCPUs (AMD EPYC).", "RPBE single points that steer the search in the DFT code, 3 runs (65 atoms): 216 to 302 s each on 16 vCPUs (AMD EPYC, Intel Xeon).", "search for sites and paths on the learned potential PET-OMat-S v1.0.0, corrected to the DFT points so far, 3 runs (65 atoms): 76 to 157 s each on 8 vCPUs (AMD EPYC, Intel Xeon).", "RPBE points that settle a minimum, and its search for lower states, in the DFT code, 2 runs (65 atoms): 292 to 556 s each on 16 vCPUs (AMD EPYC, Intel Xeon).", "RPBE points that settle a saddle, and its search for lower states, in the DFT code (65 atoms): 500 s on 16 vCPUs (AMD EPYC).", "RPBE single point of a clean slab, with the search for lower states, in the DFT code (64 atoms): 212 s on 16 vCPUs (Intel Xeon).", "RPBE states of a free atom in the DFT code (1 atoms): 65 s on 8 vCPUs (AMD EPYC).", "RPBE single points for the adatom's vibrations in the DFT code, 2 runs (65 atoms): 383 to 616 s each on 16 vCPUs (Intel Xeon).", "r²SCAN+rVV10 single point of a clean slab, with the search for lower states, in the DFT code (64 atoms): 313 s on 16 vCPUs (AMD EPYC).", "r²SCAN+rVV10 states of a free atom in the DFT code (1 atoms): 75 s on 8 vCPUs (AMD EPYC).", "r²SCAN+rVV10 points that settle a minimum, and its search for lower states, in the DFT code, 2 runs (65 atoms): 1,819 to 3,293 s each on 16 vCPUs (Intel Xeon).", "r²SCAN+rVV10 points that settle a saddle, and its search for lower states, in the DFT code (65 atoms): 1,197 s on 16 vCPUs (Intel Xeon)."]}